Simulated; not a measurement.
{"formula": "Na3In3OsO8", "space_group": "R-3m", "property": "effective masses", "method": {"name": "r²SCAN without spin–orbit coupling or phonons, as the bare bands' conductivity masses, averaged over each edge's carriers at 300 K", "program": "The DFT code and BoltzTraP2 26.3.1"}, "notes": ["A carrier's mass is the harmonic mean over directions.", "The distance to the next band is the least at one k-point, among the states within 0.1 eV of the edge.", "A density-of-states mass is that of one band with both spins which would hold as many carriers.", "The moments are held in their order, which a real crystal may have lost at 300 K. Another order, even of nearly the same energy, can halve or double a heavy mass.", "Values are capped at 50 mₑ. A heavier mass is only rough, and the interpolation's noise can make it far too light.", "Coordinates of k are in the reciprocal axes of the conventional cell.", "The remaining notes are on the crystal's structure and ground state.", "With spin–orbit coupling a gap in r²SCAN is usually too narrow, so it needn't be nearer the real one than the gap without.", "The magnetic orders were compared without spin–orbit coupling, which is strong on Os, and can change which is lowest.", "r²SCAN can choose the wrong magnetic order, or give one to a crystal that really has none."], "caution": "Some of these results are doubtful; see the notes after them.", "values": {"electron_mass_mₑ": 7.2, "electron_masses_by_direction_mₑ": {"in the ab plane": 5.9, "along c": 13}, "electron_density_of_states_mass_mₑ": 8.1, "effective_density_of_conduction_states_at_300_K_per_cm3": 5.8e+20, "conduction_bottom_at": "zone-boundary point k = (0.5, 0, 0.5)", "distance_to_the_next_conduction_band_of_its_spin_eV": 0.0, "distance_to_the_conduction_bottom_of_the_other_spin_eV": 0.36, "hole_mass_mₑ": 4.2, "hole_masses_by_direction_mₑ": {"in the ab plane": 2.9, "along c": "over 50"}, "hole_density_of_states_mass_mₑ": 7.3, "effective_density_of_valence_states_at_300_K_per_cm3": 4.9e+20, "valence_top_at": "near k = (0.31, 0.32, 0.04)", "distance_to_the_next_valence_band_of_its_spin_eV": 2.72, "distance_to_the_valence_top_of_the_other_spin_eV": 0.59}, "structure": {"cell": {"a": 6.462, "c": 16.23}, "sites": [["Na", "9d", 0.5, 0, 0.5], ["In", "9e", 0.5, 0, 0], ["Os", "3a", 0, 0, 0], ["O", "6c", 0, 0, 0.262], ["O", "18h", 0.1545, 0.8455, 0.0655]], "relaxed_in": "r²SCAN", "starting_structure": "a calculated one from the Alexandria database"}, "ground_state": {"method": "r²SCAN", "program": "dft", "energy_above_hull_meV_per_atom": 63, "magnetic_order": "ferromagnetic", "kind_of_order_is_decided_in_this_method": false}, "notes_on_the_results": {"notes": ["Spin–orbit coupling, which is left out, takes much of r²SCAN's gap, so the real masses may be far from these, and even several times lighter.", "Holes, whose edge lies at a point near k = (0.31, 0.32, 0.04): 2.85 mₑ in the ab plane and 62 along c, with a harmonic mean of 4.18. Their density-of-states mass, that of one band with both spins which would hold as many carriers as all their valleys do, is 7.30 mₑ. At the edge's own wavevector, the next band of its spin lies 2.97 eV lower. Among the states within 0.1 eV of the edge, that vertical distance falls to about 2.72 eV. The other spin's edge lies about 0.59 eV lower.", "HSE06 puts the conduction bottom at Γ, so the electrons' masses may differ from these.", "The gap of these bands, 0.34 eV, is well under HSE06's, 1.09, but HSE06 can overstate the gaps of such compounds, so either may be the nearer.", "The real crystal may be a metal, without these band edges.", "The remaining notes are on the crystal's structure and ground state.", "The magnetic order is undecided, since the lowest states are too close to rank with confidence.", "Without a U, the gap in r²SCAN of a compound with moments on an open d shell can be several times too narrow.", "By the formula's charges, its Os has four 5d electrons, and in an octahedron spin–orbit coupling usually leaves such an ion with no moment (J = 0). So the real crystal may well have no moments on Os, and no order of them. In our tests K₂OsBr₆ and Ba₂YIrO₆ kept their moments even with the coupling, though both are really non-magnetic (Warzanowski et al., doi:10.1103/PhysRevB.108.125120, 2023; and Hammerath et al., arXiv:1707.06027, 2017)."], "on_the_method": {"known_error": "We have no test on magnets or on bands as narrow as its electrons' and holes', whose masses depend strongly on the functional, and whose real carriers often hop as small polarons."}}, "run_times": {"this_property": ["r²SCAN single point with band energies, 5 runs (15 atoms, 6×6×6 k-mesh, spin-polarised): from 6 s (bands at 40 k-points) to 34 s (bands at 320 k-points) on 16 vCPUs, summing to 1.7 min.", "r²SCAN single point with band energies (15 atoms, 6×6×6 k-mesh, bands at 1 k-point, spin-polarised): 25 s on 4 vCPUs (Intel Xeon).", "BoltzTraP2, band interpolation and Boltzmann transport (15 atoms, 4 bands, 274 irreducible k-points): 7 s on 4 vCPUs (AMD EPYC).", "Together these used 29 vCPU-minutes."]}}